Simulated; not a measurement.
{"formula": "Zn2V3O8", "space_group": "R-3m", "property": "magnetic ground state among collinear orders", "method": {"name": "r²SCAN+U (U = 1 eV on V)", "program": "dft", "known_error": "On oxides and halides with a U in our tests, it told rightly whether a magnet has a net moment or is an antiferromagnet in 158 of 184, missed measured ordered moments by 0.3 μB on average, and gave an order to 10 of 11 that really have none. Its competing phases and elements may have used one too. Put on one zero, their energies agreed within 0.13 meV per atom in nine of ten, but about one magnetic run in fifty ended in another state."}, "notes": ["The moments are spins alone, and a site's is that within a sphere whose radius is about 0.4 of its atom's shortest bond.", "A label such as O2 counts that element's sites, in the structure's order.", "A U can give moments to a compound with one d electron that really has none, as it does the metal SrVO₃, and VO₂, whose ions really pair."], "caution": "Some of these results are doubtful; see the notes after them.", "values": {"magnetic_order": "antiferromagnetic", "kind_of_order_is_decided_in_this_method": true, "net_moment_μB_per_formula_unit": 0.0, "site_moments_μB": {"V": [0.83, -0.83], "O2": [0.04, -0.04]}, "list_of_orders": [{"order": "the ground state's order (spins opposed in none of the V–V pairs at 2.93 Å, all at 5.05 Å and none at 5.07 Å)", "energy_meV_per_magnetic_atom": -0.8}, {"order": "parallel spins", "energy_meV_per_magnetic_atom": 0}, {"order": "spins opposed in 1/3 of the V–V pairs at 2.93 Å, 2/3 at 5.05 Å and 2/3 at 5.07 Å", "energy_meV_per_magnetic_atom": 6.7}, {"order": "spins opposed in 1/3 of the V–V pairs at 2.93 Å, 1/3 at 5.05 Å and 2/3 at 5.07 Å", "energy_meV_per_magnetic_atom": 7.0}]}, "structure": {"cell": {"a": 5.85, "c": 14.28}, "sites": [["Zn", "6c", 0, 0, 0.3809], ["V", "9d", 0.5, 0, 0.5], ["O", "6c", 0, 0, 0.2434], ["O", "18h", 0.1561, 0.8439, 0.0989]], "relaxed_in": "r²SCAN+U (U = 1 eV on V)", "starting_structure": "a calculated one from the Alexandria database"}, "ground_state": {"method": "r²SCAN+U", "program": "dft", "energy_above_hull_meV_per_atom": 68}, "notes_on_the_results": {"notes": ["By their coarse meshes of k-points, the list's energies can be several meV off.", "Another structure of this formula, one from the Materials Project in space group P31c, lies 40 meV per atom below the crystal.", "Spins are parallel out to 2.93 Å, and opposed in all of the V–V pairs at 5.05 Å and in none at 5.07 Å. The spins form alternating (001) layers, 4.8 Å apart.", "This is the lowest state found from nine collinear starts. The list's distances and energies, per V, are from rougher runs with fewer k-points, on the structure relaxed from parallel spins. With the full k-points, and relaxed only where that promised a gain, this state lies 0.7 meV per V below parallel spins. Relaxing this order promised next to no gain, so its structure is the one to which the parallel start relaxed. The list leaves out further states, from +13.7 up.", "The electrons with a U may settle in several states, and this is the lowest that a search found in this cell."]}}